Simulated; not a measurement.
{"series": "On the (100) face of a rock-salt oxide, a metal atom takes 1 OCH₃", "what_changes": "the compound", "about": "These values are gathered from the members' own records, and the series may have further members that aren't given here. A pair of members is compared in the methods that have both. The methods disagree on it if two put it in opposite orders, each by more than any stated margin, and it's otherwise too close to tell if one is within that margin. Signs are counted likewise. A percentage is null where the mean size is within the margin. Agreement between methods doesn't show that they're right.", "quantities": [{"quantity": "the energy to take up the last ligand from its acid, in eV", "methods_and_checks": ["A model of a step in thermal atomic layer etching. Materials and reagents are varied systematically, so this pair needn't be a known or workable etch. Each value is the energy of its equation's right side less the left, so a large positive one is a very unfavourable step. What isn't in square brackets is a gas. Each gas is the one written molecule, though some would condense or form dimers, as those of Al and Ga do strongly. Plane-wave PAW DFT, with no zero-point terms. Learned potentials proposed the structures, r²SCAN+rVV10 converged them, and any other method is a single point on those. RPBE has no dispersion term, so can put a state that dispersion binds, as it does a large adsorbed molecule, far too high. This sort missed our check against whether acetylacetone etches oxide powders continuously, a little or not at all, which tests only an order. Over 9 cases, the energy of an atom's whole removal from one flat face in r²SCAN+rVV10 put 7 of 20 like pairs (35%) in the measured order, where the mark was 75% and chance gives 50%. So these energies alone don't tell which oxides an acid etches. No other acid was tested. Split afterwards, 4 of 6 pairs of one valence were right, but only 3 of the other 14. The likely reason is that these energies lack the entropy of the gas that is used up, and so favour a metal that takes more ligands. With two or more ligands on the atom, one search alone can miss a far lower form. "], "members": [{"member": "CaO", "note": "[surface] + CH₃OH → [Ca with 1 OCH₃, 1 H].", "r²SCAN+rVV10": -1.12, "HSE06-D3(BJ)": -1.18, "rev-vdW-DF2": -0.98, "RPBE": -0.57, "ωB97M-V": -1.04}, {"member": "MgO", "note": "[surface] + CH₃OH → [Mg with 1 OCH₃, 1 H]. By a learned potential, the surface with 1 OCH₃ on its Mg atom and 1 H on its O atoms is metastable by about 1.1 eV.", "r²SCAN+rVV10": 0.44, "HSE06-D3(BJ)": 0.44, "rev-vdW-DF2": 0.5, "RPBE": 0.85, "ωB97M-V": 0.48}, {"member": "NiO", "note": "[surface] + CH₃OH → [Ni with 1 OCH₃, 1 H]. By DFT, the surface with 1 OCH₃ on its Ni atom and 1 H on its O atoms is metastable by about 1.2 eV. HSE06-D3(BJ) is less sure here.", "r²SCAN+rVV10": 0.29, "HSE06-D3(BJ)": 0.48, "rev-vdW-DF2": 0.14, "RPBE": 0.73, "ωB97M-V": 0.45}], "agreement": {"margin": 0.03, "all methods but RPBE": {"on_each_member's_sign": {"agree": 3, "disagree": 0}, "on_each_pair's_order": {"agree": 2, "disagree": 1}}, "all methods": {"on_each_member's_sign": {"agree": 3, "disagree": 0}, "on_each_pair's_order": {"agree": 2, "disagree": 1}}, "HSE06-D3(BJ) against r²SCAN+rVV10": {"on_each_member's_sign": {"agree": 3, "disagree": 0}, "on_each_pair's_order": {"agree": 2, "disagree": 1}, "mean_difference": 0.0433, "mean_absolute_difference_as_percent_of_the_mean_size": 13.5, "mean_absolute_difference_in_changes_between_members_as_percent_of_their_mean_size": 16.0}, "rev-vdW-DF2 against r²SCAN+rVV10": {"on_each_member's_sign": {"agree": 3, "disagree": 0}, "on_each_pair's_order": {"agree": 3, "disagree": 0}, "mean_difference": 0.0167, "mean_absolute_difference_as_percent_of_the_mean_size": 18.9, "mean_absolute_difference_in_changes_between_members_as_percent_of_their_mean_size": 18.6}, "ωB97M-V against r²SCAN+rVV10": {"on_each_member's_sign": {"agree": 3, "disagree": 0}, "on_each_pair's_order": {"agree": 2, "disagree": 0, "too_close_to_tell": 1}, "mean_difference": 0.0933, "mean_absolute_difference_as_percent_of_the_mean_size": 15.1, "mean_absolute_difference_in_changes_between_members_as_percent_of_their_mean_size": 7.7}, "RPBE against r²SCAN+rVV10": {"on_each_member's_sign": {"agree": 3, "disagree": 0}, "on_each_pair's_order": {"agree": 3, "disagree": 0}, "mean_difference": 0.467, "mean_absolute_difference_as_percent_of_the_mean_size": 75.7, "mean_absolute_difference_in_changes_between_members_as_percent_of_their_mean_size": 9.0}}}]}